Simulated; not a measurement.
{"formula": "Ba3SrS4", "space_group": "Cmmm", "property": "electric field gradients and quadrupole couplings", "method": {"name": "r²SCAN+rVV10", "program": "dft", "known_error": "In our tests on 74 crystals, 83 quadrupole couplings of various elements lay typically 10% from the measured ones, and within 25% four times in five, though small ones can be far off."}, "notes": ["The gradients are for atoms at rest. Vzz is the tensor's principal value of largest size. A coupling is the size of eQVzz/h, for the isotope's tabulated quadrupole moment Q (Stone, IAEA, INDC(NDS)-0833, 2021). A site's number counts its element's sites in the structure's order.", "The remaining notes are on the crystal's structure and ground state.", "The gap in r²SCAN+rVV10 is typically 20 to 30% too narrow, by our tests."], "caution": "Some of these results are doubtful; see the notes after them.", "structure": {"cell": {"a": 8.916, "b": 12.602, "c": 4.456}, "sites": [["Ba", "2a", 0, 0, 0], ["Ba", "4f", 0.25, 0.25, 0.5], ["Sr", "2b", 0.5, 0, 0], ["S", "4h", 0.2591, 0, 0.5], ["S", "4i", 0, 0.255, 0]], "relaxed_in": "r²SCAN+rVV10", "starting_structure": "a calculated one from the Alexandria database"}, "values": {"sites": {"Ba1": {"Vzz_1e21_V_per_m2": -1.25, "asymmetry": 0.78, "isotope": "137Ba", "quadrupole_coupling_size_MHz": 7.11, "highest_NQR_line_MHz": 3.9}, "Ba2": {"Vzz_1e21_V_per_m2": -1.87, "asymmetry": 0.99, "isotope": "137Ba", "quadrupole_coupling_size_MHz": 10.7, "highest_NQR_line_MHz": 6.15}, "Sr": {"Vzz_1e21_V_per_m2": 0.62, "asymmetry": 0.37, "isotope": "87Sr", "quadrupole_coupling_size_MHz": 4.57, "highest_NQR_line_MHz": 0.754}, "S1": {"Vzz_1e21_V_per_m2": -1.45, "asymmetry": 0.09, "Vzz_axis": "along b (towards a neighbouring Ba)", "isotope": "33S", "quadrupole_coupling_size_MHz": 2.43, "highest_NQR_line_MHz": 1.22}, "S2": {"Vzz_1e21_V_per_m2": 1.43, "asymmetry": 0.01, "Vzz_axis": "along b (along its bonds to Ba and Sr)", "isotope": "33S", "quadrupole_coupling_size_MHz": 2.4, "highest_NQR_line_MHz": 1.2}}}, "ground_state": {"method": "r²SCAN+rVV10", "program": "dft", "energy_above_hull_meV_per_atom": 15, "magnetic_order": "none"}, "notes_on_the_results": {"notes": ["By Löwdin's projections, S1's p orbital along the axis of Vzz holds 1.62 electrons, and the two across it 1.62 each on average; S2's p orbital along the axis of Vzz holds 1.61 electrons, and the two across it 1.61 each on average. These counts move charge from anions to cations, so they compare only between sites with like neighbours, and to about 0.03 electron. In our tests an imbalance of under 0.2 electron followed the gradient poorly.", "Where the asymmetry is near 1, Vzz's sign and axis say little."]}, "run_times": {"this_property": ["r²SCAN+rVV10 single point with electric field gradients (8 atoms, 144 k-points): 14 s on 4 vCPUs (AMD EPYC).", "r²SCAN+rVV10 single point (8 atoms, 144 k-points): 19 s on 4 vCPUs (AMD EPYC).", "Together these used 2.2 vCPU-minutes."]}}